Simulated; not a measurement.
{"formula": "CsAgZnS2", "space_group": "Cmme", "property": "effective masses", "method": {"name": "r²SCAN+rVV10 without spin–orbit coupling or phonons, as the bare bands' conductivity masses, averaged over each edge's carriers at 300 K", "program": "The DFT code and BoltzTraP2 26.3.1", "known_error": "In our tests against HSE06 with spin–orbit coupling, r²SCAN's mean masses were 8% off for the electrons of 12 semiconductors and 13% off for the holes of nine, which were mostly too light."}, "notes": ["A carrier's mass is the harmonic mean over directions.", "The distance to the next band is the least at one k-point, among the states within 0.1 eV of the edge.", "Coordinates of k are in the reciprocal axes of the conventional cell.", "The remaining notes are on the crystal's structure and ground state.", "r²SCAN+rVV10 puts Cu's and Ag's filled d levels too high, so such a compound's gap is typically 0.6 to 1.1 eV too narrow, and can close."], "values": {"electron_mass_mₑ": 0.49, "electron_masses_by_direction_mₑ": {"along c": 0.46, "along a": 0.49, "along b": 0.52}, "electron_density_of_states_mass_mₑ": 0.59, "effective_density_of_conduction_states_at_300_K_per_cm3": 1.1e+19, "conduction_bottom_at": "zone-boundary point k = (0, 1, 0)", "distance_to_the_next_conduction_band_eV": 0.14, "hole_mass_mₑ": 0.95, "hole_masses_by_direction_mₑ": {"along a": 0.43, "along b": 1.7, "along c": 3.9}, "hole_density_of_states_mass_mₑ": 2.3, "effective_density_of_valence_states_at_300_K_per_cm3": 8.8e+19, "valence_top_at": "Γ", "distance_to_the_next_valence_band_eV": 0.32}, "structure": {"cell": {"a": 5.942, "b": 13.575, "c": 6.358}, "sites": [["Cs", "4g", 0, 0.25, 0.2377], ["Ag", "4c", 0, 0, 0], ["Zn", "4b", 0.25, 0, 0.5], ["S", "8m", 0, 0.1007, 0.6954]], "relaxed_in": "r²SCAN+rVV10", "starting_structure": "a calculated one, made by putting other elements into a structure from the Materials Project or the Crystallography Open Database and relaxing it with the learned potential PET-OMat"}, "ground_state": {"method": "r²SCAN+rVV10", "program": "dft", "energy_above_hull_meV_per_atom": 0, "magnetic_order": "none"}, "run_times": {"this_property": ["r²SCAN+rVV10 single point with band energies (10 atoms, 36 k-points, bands at 42 k-points): 13 s on 4 vCPUs (Intel Xeon).", "r²SCAN+rVV10 single point with band energies, 5 runs (10 atoms, 36 k-points): from 8 s (bands at 177 k-points) to 11 s (bands at 256 k-points) on 16 vCPUs (AMD EPYC), summing to 48 s.", "BoltzTraP2, band interpolation and Boltzmann transport (10 atoms, 4 bands, 703 irreducible k-points): 17 s on 4 vCPUs (AMD EPYC).", "Together these used 15 vCPU-minutes."]}}